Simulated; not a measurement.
{"material": "amorphous Al₀.₅Sm₀.₅O₁.₀₉N₀.₂₇ on Si", "family": "amorphous insulators on silicon, germanium and other cubic channels", "design": {"channel": "Si", "host": "Sm", "guest": "Al", "share": 0.5, "nitrogen": 0.2}, "what": "one periodic stack of amorphous Al₀.₅Sm₀.₅O₁.₀₉N₀.₂₇ and Si(001), with two interfaces", "formula": "Al26Sm26N18O67Si88", "method": "A stack is periodic, with two abrupt interfaces on Si(001), and has no native oxide, interlayer, hydrogen or fixed charge. The insulator has just enough extra anions to take the electrons of the faces' cut bonds. The insulator was melted and quenched between the faces by the learned potential PET-MAD, with every mass set to 25 u, under restraints that keep the channel whole, its back bonds free of anions, the anions apart and the film unpolarised. Then r²SCAN relaxed it for up to about eight steps at one k-point, with the channel's inner planes held, and lined up the two sides by the potentials at their atoms. The insulator's edges are medians over 6 cells of the glass alone, which PET-MAD quenched and r²SCAN relaxed. They are from PBE0 with 1/ε∞ of exact exchange, in one snapshot of PET-MAD's zero-point and 300 K vibrations. The channel's edges are HSE06's at r²SCAN's lattice, with the valence edge raised as spin–orbit coupling raises r²SCAN's. The code is our DFT code, but for the channel's lattice and spin–orbit shift and the glass's ε∞, which are VASP's.", "check_against_measurements": {"summary": "This method failed its check, against internal photoemission from one group on 12 channels and photoemission from seven groups on silicon. Between channels, a change in the insulator's conduction edge over the channel's valence edge was 0.68 eV off (root mean square), where 0.5 was allowed and predicting no change gives 0.70. A change of insulator was 0.69 eV off for electrons, against 0.64, and 0.87 for holes, against 0.92. Without silica, both were about twice as far off as predicting no change. Against internal photoemission, the conduction edges of insulators other than silica lay 0.5 eV too low on silicon, on average, and 0.5 eV too high on germanium. Barriers for holes were 0.7 eV too high on average, and Al₂O₃'s and HfO₂'s on silicon 0.9 to 2.3 eV too high. Nine of the alloy channels weren't compared, SiGe among them. The channel's gap, which the barrier for electrons subtracts, is unchecked, as are the density, the permittivity and the bonds.", "properties": {}}, "known_limit": "Where our DFT code holds a lanthanide's 4f shell in the core, it uses pslibrary's PAW files with an added f projector. That projector was set by agreement with VASP, so a repeat in VASP isn't wholly independent.", "caveats": ["The potential feels no long-range field, and it sets where the ions near the interface end up, and so the interface's dipole. Melting eight pairs again in r²SCAN moved their mean barriers by up to 0.7 eV, and the standard errors leave that out.", "A stack has a gap if r²SCAN gives it over 0.3 eV at its one k-point. The others are averaged in, and the mean is unsound if they are the majority.", "The learned potential treated Sm as Y. DFT has Sm with its 4f shell in the core, so the edges leave out any 4f levels.", "By our own rule, a cell is partly crystallised if its cations' strongest Bragg peak is over half a perfect crystal's. Glassy ones have 0.15 to 0.4 of it, and some lie between.", "The hybrid's gaps of these glasses can miss those of real films by about 2 eV either way. Silica's is 9.9 eV against a measured 8.9 (Afanas'ev and Stesmans, 2000)."], "against_photoemission": "This very pair wasn't compared. In the check's Al₂O₃ on Si, the insulator's conduction edge over the channel's valence edge is 1.37 eV below the median of 4 series of measurements (whose values span 0.6 eV), and the barrier for holes is 1.87 eV above the median of 6 series of measurements (whose values span 1.0 eV). In the check's Al₂Hf₂O₇ on Si, the insulator's conduction edge over the channel's valence edge is 0.76 eV below one group's measured value, and the barrier for holes is 1.77 eV above one group's measured value. In the check's AlLaO₃ on Si, the insulator's conduction edge over the channel's valence edge is within 0.1 eV of one group's measured value, and the barrier for holes is 0.36 eV above what follows from that group's gap of the insulator. Nitrogen moves the valence edge, and this design may miss by another amount.", "this_stack": {"electron_barrier_ev": 1.722, "hole_barrier_ev": 1.823, "r2scan_gap_at_one_k_point_ev": 0.077}, "mean_of_all_stacks": {"electron_barrier_ev": 1.303, "hole_barrier_ev": 2.246, "percent_with_a_gap": 70.0}, "partly_crystallised": false, "strongest_bragg_peak_of_the_cations": 0.241, "mean_atom_of_the_channel_faces": {"bonds_to_insulator_anions": 1.812, "bonds_to_insulator_cations": 0.125, "bonds_along_the_face": 0.125, "share_with_under_four_bonds": 0.062}, "largest_force_left_ev_angstrom": 0.12, "quench_ps": 13.8, "structure_from_learned_potential": {"lattice_angstrom": [[10.88, 0.0, 0.0], [0.0, 10.88, 0.0], [0.0, 0.0, 31.363]], "sites_fractional": [["Si", 0.9925, 0.9807, 0.4311], ["Si", 0.2584, 0.2678, 0.4379], ["Si", 0.0236, 0.5408, 0.4263], ["Si", 0.2259, 0.7223, 0.4354], ["Si", 0.518, 0.0304, 0.4362], ["Si", 0.7351, 0.2398, 0.4346], ["Si", 0.4771, 0.4709, 0.4321], ["Si", 0.7724, 0.785, 0.436], ["Si", 0.1226, 0.3774, 0.3922], ["Si", 0.3702, 0.1293, 0.3923], ["Si", 0.1285, 0.8673, 0.3888], ["Si", 0.3721, 0.6205, 0.3923], ["Si", 0.6177, 0.3656, 0.3883], ["Si", 0.8735, 0.1243, 0.3917], ["Si", 0.6262, 0.8849, 0.3924], ["Si", 0.8615, 0.6302, 0.3915], ["Si", 0.9983, 0.2506, 0.3485], ["Si", 0.2517, 0.9995, 0.3478], ["Si", 0.9975, 0.7468, 0.3466], ["Si", 0.249, 0.5002, 0.347], ["Si", 0.4941, 0.2452, 0.3455], ["Si", 0.7507, 0.0017, 0.3467], ["Si", 0.5001, 0.7517, 0.3498], ["Si", 0.7455, 0.4963, 0.3478], ["Si", 0.125, 0.125, 0.3035], ["Si", 0.375, 0.375, 0.3035], ["Si", 0.125, 0.625, 0.3035], ["Si", 0.375, 0.875, 0.3035], ["Si", 0.625, 0.125, 0.3035], ["Si", 0.875, 0.375, 0.3035], ["Si", 0.625, 0.625, 0.3035], ["Si", 0.875, 0.875, 0.3035], ["Si", 0.0, 0.0, 0.2602], ["Si", 0.25, 0.25, 0.2602], ["Si", 0.0, 0.5, 0.2602], ["Si", 0.25, 0.75, 0.2602], ["Si", 0.5, 0.0, 0.2602], ["Si", 0.75, 0.25, 0.2602], ["Si", 0.5, 0.5, 0.2602], ["Si", 0.75, 0.75, 0.2602], ["Si", 0.125, 0.375, 0.2168], ["Si", 0.375, 0.125, 0.2168], ["Si", 0.125, 0.875, 0.2168], ["Si", 0.375, 0.625, 0.2168], ["Si", 0.625, 0.375, 0.2168], ["Si", 0.875, 0.125, 0.2168], ["Si", 0.625, 0.875, 0.2168], ["Si", 0.875, 0.625, 0.2168], ["Si", 0.0, 0.25, 0.1734], ["Si", 0.25, 0.0, 0.1734], ["Si", 0.0, 0.75, 0.1734], ["Si", 0.25, 0.5, 0.1734], ["Si", 0.5, 0.25, 0.1734], ["Si", 0.75, 0.0, 0.1734], ["Si", 0.5, 0.75, 0.1734], ["Si", 0.75, 0.5, 0.1734], ["Si", 0.125, 0.125, 0.1301], ["Si", 0.375, 0.375, 0.1301], ["Si", 0.125, 0.625, 0.1301], ["Si", 0.375, 0.875, 0.1301], ["Si", 0.625, 0.125, 0.1301], ["Si", 0.875, 0.375, 0.1301], ["Si", 0.625, 0.625, 0.1301], ["Si", 0.875, 0.875, 0.1301], ["Si", 0.0052, 0.9963, 0.0863], ["Si", 0.2513, 0.2511, 0.0855], ["Si", 0.9969, 0.5021, 0.0842], ["Si", 0.2491, 0.7543, 0.0839], ["Si", 0.4988, 0.0015, 0.0836], ["Si", 0.7501, 0.2529, 0.0854], ["Si", 0.4941, 0.5068, 0.0875], ["Si", 0.747, 0.7531, 0.0862], ["Si", 0.127, 0.3772, 0.0415], ["Si", 0.378, 0.1332, 0.0396], ["Si", 0.1378, 0.8893, 0.0382], ["Si", 0.3769, 0.6302, 0.04], ["Si", 0.6269, 0.3931, 0.0451], ["Si", 0.878, 0.1205, 0.0446], ["Si", 0.6244, 0.8732, 0.0396], ["Si", 0.8676, 0.6304, 0.0406], ["Si", 0.0253, 0.2216, 0.0016], ["Si", 0.2508, 0.0397, 0.9847], ["Si", 0.9859, 0.7736, 0.001], ["Si", 0.2716, 0.4833, 0.9961], ["Si", 0.4893, 0.291, 0.0005], ["Si", 0.766, 0.9896, 0.9962], ["Si", 0.5356, 0.7155, 0.9949], ["Si", 0.6985, 0.5515, 0.9969], ["Sm", 0.9098, 0.7376, 0.8255], ["O", 0.9452, 0.2833, 0.9629], ["O", 0.3274, 0.4588, 0.5432], ["Sm", 0.547, 0.1034, 0.9145], ["O", 0.5176, 0.5308, 0.6095], ["N", 0.2171, 0.1488, 0.6575], ["O", 0.2641, 0.2973, 0.8966], ["Al", 0.1757, 0.2698, 0.6166], ["O", 0.6652, 0.224, 0.8778], ["Sm", 0.7107, 0.1242, 0.6102], ["O", 0.7164, 0.5043, 0.9469], ["Sm", 0.03, 0.186, 0.7878], ["Al", 0.377, 0.885, 0.5103], ["O", 0.0391, 0.8788, 0.7974], ["O", 0.7746, 0.4677, 0.6264], ["N", 0.7977, 0.3151, 0.4751], ["Al", 0.2418, 0.2412, 0.7076], ["O", 0.3692, 0.3721, 0.4506], ["O", 0.1657, 0.1531, 0.8391], ["Sm", 0.1519, 0.5041, 0.7778], ["N", 0.1092, 0.6314, 0.4601], ["Al", 0.9738, 0.9664, 0.5873], ["Al", 0.3449, 0.3054, 0.5207], ["O", 0.9739, 0.1879, 0.7127], ["O", 0.9346, 0.9135, 0.7159], ["O", 0.876, 0.0098, 0.6296], ["Sm", 0.669, 0.2881, 0.8125], ["N", 0.5139, 0.2715, 0.5317], ["Al", 0.7374, 0.4043, 0.6785], ["Sm", 0.3544, 0.7603, 0.6945], ["O", 0.0952, 0.8952, 0.6196], ["O", 0.0144, 0.3177, 0.6329], ["Sm", 0.7862, 0.1135, 0.7309], ["N", 0.2107, 0.2359, 0.4887], ["O", 0.5801, 0.9539, 0.7958], ["O", 0.9168, 0.8575, 0.5515], ["Al", 0.3494, 0.4163, 0.9205], ["Sm", 0.1298, 0.6521, 0.9018], ["Al", 0.4035, 0.5009, 0.8246], ["Sm", 0.7803, 0.8311, 0.671], ["Al", 0.3657, 0.758, 0.8287], ["O", 0.2916, 0.6223, 0.8105], ["O", 0.4149, 0.9761, 0.7233], ["N", 0.2732, 0.2106, 0.5711], ["O", 0.0397, 0.0901, 0.5576], ["Al", 0.5632, 0.9058, 0.7404], ["O", 0.3948, 0.2971, 0.7106], ["Al", 0.2984, 0.2491, 0.8436], ["Al", 0.6728, 0.5855, 0.6052], ["O", 0.1858, 0.8748, 0.7211], ["Al", 0.6402, 0.8262, 0.8286], ["N", 0.4484, 0.4789, 0.8802], ["N", 0.1508, 0.3915, 0.7106], ["O", 0.8983, 0.8681, 0.447], ["N", 0.9938, 0.4165, 0.5503], ["O", 0.7732, 0.4829, 0.8163], ["Al", 0.1009, 0.7266, 0.6219], ["Sm", 0.3782, 0.6677, 0.5875], ["Al", 0.4015, 0.8571, 0.917], ["O", 0.2892, 0.3801, 0.8103], ["O", 0.5, 0.9336, 0.8757], ["O", 0.6587, 0.0269, 0.55], ["O", 0.7043, 0.5894, 0.5509], ["Sm", 0.0585, 0.0256, 0.6769], ["N", 0.4652, 0.0043, 0.4856], ["Sm", 0.7676, 0.3043, 0.9297], ["N", 0.3176, 0.916, 0.8068], ["Al", 0.0426, 0.8261, 0.7448], ["O", 0.7801, 0.665, 0.7094], ["O", 0.5508, 0.5233, 0.4715], ["O", 0.6186, 0.2071, 0.7521], ["Sm", 0.4424, 0.3372, 0.6001], ["O", 0.6119, 0.4639, 0.7057], ["Al", 0.5668, 0.1159, 0.5146], ["O", 0.5008, 0.1472, 0.6255], ["O", 0.2511, 0.9601, 0.5391], ["Sm", 0.6631, 0.4257, 0.5149], ["Sm", 0.1469, 0.9444, 0.8553], ["Al", 0.2778, 0.979, 0.7544], ["O", 0.6871, 0.7445, 0.6159], ["O", 0.2752, 0.7953, 0.4781], ["O", 0.9187, 0.3438, 0.8807], ["O", 0.8046, 0.2647, 0.5736], ["O", 0.7543, 0.8098, 0.8699], ["O", 0.0391, 0.7072, 0.9594], ["Sm", 0.3313, 0.0275, 0.6109], ["Sm", 0.6503, 0.6156, 0.7637], ["O", 0.577, 0.2495, 0.9613], ["Sm", 0.6893, 0.8042, 0.5454], ["O", 0.63, 0.1333, 0.4542], ["O", 0.2867, 0.7836, 0.8815], ["O", 0.9968, 0.0509, 0.888], ["O", 0.7213, 0.2434, 0.6711], ["Al", 0.0052, 0.334, 0.6902], ["N", 0.3339, 0.9919, 0.9426], ["N", 0.5262, 0.7016, 0.8314], ["O", 0.0252, 0.6615, 0.7438], ["O", 0.0201, 0.5719, 0.8447], ["O", 0.204, 0.1235, 0.7468], ["O", 0.5096, 0.4597, 0.7825], ["O", 0.0587, 0.0166, 0.476], ["O", 0.889, 0.4441, 0.7002], ["O", 0.973, 0.6815, 0.6527], ["O", 0.8796, 0.8787, 0.9842], ["Al", 0.8981, 0.384, 0.5967], ["O", 0.152, 0.6918, 0.5669], ["O", 0.5246, 0.7517, 0.7312], ["O", 0.434, 0.1595, 0.8397], ["N", 0.3842, 0.386, 0.9781], ["O", 0.3758, 0.8328, 0.6311], ["O", 0.2209, 0.6443, 0.6502], ["O", 0.2291, 0.5197, 0.9456], ["O", 0.7146, 0.7531, 0.4806], ["Al", 0.9209, 0.4405, 0.8364], ["Sm", 0.0763, 0.8361, 0.5115], ["Sm", 0.1442, 0.5207, 0.5276], ["Al", 0.2423, 0.4946, 0.6748], ["Al", 0.4668, 0.4333, 0.7284], ["Sm", 0.8695, 0.9225, 0.9123], ["O", 0.2683, 0.4015, 0.63], ["N", 0.4983, 0.7425, 0.9437], ["Al", 0.4506, 0.0042, 0.8267], ["Sm", 0.5211, 0.1423, 0.697], ["O", 0.0178, 0.805, 0.8797], ["Sm", 0.0734, 0.2227, 0.9071], ["Sm", 0.9408, 0.2458, 0.5185], ["O", 0.3578, 0.5477, 0.7107], ["O", 0.0117, 0.3761, 0.795], ["N", 0.6609, 0.9773, 0.6999], ["O", 0.8353, 0.1729, 0.7946], ["N", 0.7282, 0.0429, 0.9478], ["Al", 0.1876, 0.1131, 0.531], ["N", 0.131, 0.1362, 0.9749], ["Al", 0.9256, 0.6081, 0.7005], ["O", 0.7466, 0.7758, 0.7881], ["O", 0.4663, 0.7896, 0.5432], ["Sm", 0.5873, 0.6162, 0.8953]]}, "structure_after_r2scan": {"lattice_angstrom": [[10.88, 0.0, 0.0], [0.0, 10.88, 0.0], [0.0, 0.0, 31.363]], "sites_fractional": [["Si", 0.983, 0.9845, 0.4286], ["Si", 0.2632, 0.2648, 0.4391], ["Si", 0.026, 0.5401, 0.4234], ["Si", 0.2278, 0.7214, 0.4346], ["Si", 0.522, 0.027, 0.4346], ["Si", 0.7345, 0.2382, 0.4327], ["Si", 0.4747, 0.4736, 0.4322], ["Si", 0.7729, 0.7804, 0.4337], ["Si", 0.1239, 0.3704, 0.3926], ["Si", 0.3724, 0.128, 0.3925], ["Si", 0.1279, 0.8707, 0.3898], ["Si", 0.3722, 0.6213, 0.391], ["Si", 0.6168, 0.3685, 0.3888], ["Si", 0.8693, 0.1256, 0.3888], ["Si", 0.6261, 0.8817, 0.3913], ["Si", 0.8624, 0.6284, 0.3894], ["Si", 0.9985, 0.2499, 0.3473], ["Si", 0.2519, 0.0, 0.3478], ["Si", 0.0002, 0.7484, 0.3465], ["Si", 0.248, 0.4987, 0.347], ["Si", 0.4948, 0.246, 0.3457], ["Si", 0.7485, 0.9994, 0.3455], ["Si", 0.5, 0.7508, 0.3486], ["Si", 0.7445, 0.4952, 0.347], ["Si", 0.125, 0.125, 0.3035], ["Si", 0.375, 0.375, 0.3035], ["Si", 0.125, 0.625, 0.3035], ["Si", 0.375, 0.875, 0.3035], ["Si", 0.625, 0.125, 0.3035], ["Si", 0.875, 0.375, 0.3035], ["Si", 0.625, 0.625, 0.3035], ["Si", 0.875, 0.875, 0.3035], ["Si", 0.0, 0.0, 0.2602], ["Si", 0.25, 0.25, 0.2602], ["Si", 0.0, 0.5, 0.2602], ["Si", 0.25, 0.75, 0.2602], ["Si", 0.5, 0.0, 0.2602], ["Si", 0.75, 0.25, 0.2602], ["Si", 0.5, 0.5, 0.2602], ["Si", 0.75, 0.75, 0.2602], ["Si", 0.125, 0.375, 0.2168], ["Si", 0.375, 0.125, 0.2168], ["Si", 0.125, 0.875, 0.2168], ["Si", 0.375, 0.625, 0.2168], ["Si", 0.625, 0.375, 0.2168], ["Si", 0.875, 0.125, 0.2168], ["Si", 0.625, 0.875, 0.2168], ["Si", 0.875, 0.625, 0.2168], ["Si", 0.0, 0.25, 0.1734], ["Si", 0.25, 0.0, 0.1734], ["Si", 0.0, 0.75, 0.1734], ["Si", 0.25, 0.5, 0.1734], ["Si", 0.5, 0.25, 0.1734], ["Si", 0.75, 0.0, 0.1734], ["Si", 0.5, 0.75, 0.1734], ["Si", 0.75, 0.5, 0.1734], ["Si", 0.125, 0.125, 0.1301], ["Si", 0.375, 0.375, 0.1301], ["Si", 0.125, 0.625, 0.1301], ["Si", 0.375, 0.875, 0.1301], ["Si", 0.625, 0.125, 0.1301], ["Si", 0.875, 0.375, 0.1301], ["Si", 0.625, 0.625, 0.1301], ["Si", 0.875, 0.875, 0.1301], ["Si", 0.0064, 0.996, 0.0875], ["Si", 0.2536, 0.2467, 0.0864], ["Si", 0.9978, 0.5014, 0.0854], ["Si", 0.2505, 0.7522, 0.0848], ["Si", 0.5019, 0.9979, 0.0847], ["Si", 0.7522, 0.2495, 0.0872], ["Si", 0.4925, 0.5058, 0.0884], ["Si", 0.7498, 0.7514, 0.0876], ["Si", 0.1265, 0.3728, 0.0447], ["Si", 0.3791, 0.1249, 0.041], ["Si", 0.1349, 0.8843, 0.0407], ["Si", 0.3732, 0.6267, 0.0408], ["Si", 0.6311, 0.3903, 0.0492], ["Si", 0.8758, 0.1157, 0.0466], ["Si", 0.6272, 0.8692, 0.0417], ["Si", 0.8699, 0.629, 0.0427], ["Si", 0.027, 0.2159, 0.006], ["Si", 0.2448, 0.0232, 0.9878], ["Si", 0.9861, 0.7698, 0.0022], ["Si", 0.2679, 0.4734, 0.9989], ["Si", 0.4927, 0.2876, 0.0064], ["Si", 0.7696, 0.9824, 0.9986], ["Si", 0.5379, 0.7093, 0.9992], ["Si", 0.7015, 0.5483, 0.0019], ["Sm", 0.9178, 0.7253, 0.8285], ["O", 0.9557, 0.2841, 0.9674], ["O", 0.3369, 0.4499, 0.5452], ["Sm", 0.5245, 0.1099, 0.9175], ["O", 0.5427, 0.5143, 0.606], ["N", 0.2348, 0.1387, 0.6612], ["O", 0.314, 0.2637, 0.9046], ["Al", 0.1899, 0.2601, 0.6208], ["O", 0.6675, 0.2097, 0.8829], ["Sm", 0.7236, 0.1075, 0.6109], ["O", 0.7247, 0.5009, 0.9525], ["Sm", 0.0275, 0.1507, 0.7988], ["Al", 0.3857, 0.876, 0.5089], ["O", 0.0478, 0.8746, 0.802], ["O", 0.7913, 0.4571, 0.6272], ["N", 0.7998, 0.3095, 0.4735], ["Al", 0.2427, 0.2279, 0.7131], ["O", 0.3664, 0.3754, 0.4489], ["O", 0.1896, 0.146, 0.8459], ["Sm", 0.1579, 0.487, 0.7815], ["N", 0.1097, 0.6305, 0.4563], ["Al", 0.9871, 0.9464, 0.5908], ["Al", 0.3497, 0.2964, 0.5243], ["O", 0.9809, 0.1772, 0.7159], ["O", 0.9373, 0.9025, 0.7215], ["O", 0.8903, 0.9919, 0.6325], ["Sm", 0.6608, 0.2774, 0.8164], ["N", 0.5171, 0.2586, 0.5313], ["Al", 0.744, 0.3956, 0.6791], ["Sm", 0.3601, 0.7449, 0.6995], ["O", 0.1113, 0.8793, 0.6215], ["O", 0.0255, 0.3039, 0.6349], ["Sm", 0.7896, 0.1034, 0.7339], ["N", 0.2211, 0.2274, 0.49], ["O", 0.587, 0.9409, 0.7983], ["O", 0.9226, 0.8439, 0.5542], ["Al", 0.3684, 0.404, 0.9258], ["Sm", 0.1364, 0.6365, 0.9048], ["Al", 0.4154, 0.5005, 0.8296], ["Sm", 0.7837, 0.8166, 0.6733], ["Al", 0.3719, 0.748, 0.8317], ["O", 0.2971, 0.6141, 0.8141], ["O", 0.4174, 0.9585, 0.7283], ["N", 0.2781, 0.2039, 0.5734], ["O", 0.0528, 0.0612, 0.557], ["Al", 0.5684, 0.8934, 0.7428], ["O", 0.3928, 0.2826, 0.7198], ["Al", 0.3208, 0.2391, 0.8479], ["Al", 0.6945, 0.5754, 0.6042], ["O", 0.1886, 0.8616, 0.7259], ["Al", 0.6464, 0.8098, 0.8276], ["N", 0.4594, 0.4762, 0.8855], ["N", 0.1547, 0.3787, 0.7127], ["O", 0.8927, 0.8705, 0.446], ["N", 0.0069, 0.3988, 0.5505], ["O", 0.7818, 0.4772, 0.8211], ["Al", 0.1125, 0.7105, 0.6248], ["Sm", 0.3891, 0.6502, 0.5884], ["Al", 0.4034, 0.8457, 0.9205], ["O", 0.3004, 0.3748, 0.8194], ["O", 0.4946, 0.9278, 0.8802], ["O", 0.6754, 0.0224, 0.5458], ["O", 0.7325, 0.5832, 0.5507], ["Sm", 0.0693, 0.0126, 0.6812], ["N", 0.476, 0.9931, 0.4841], ["Sm", 0.771, 0.2931, 0.9358], ["N", 0.3247, 0.9046, 0.811], ["Al", 0.046, 0.8161, 0.7496], ["O", 0.7871, 0.6433, 0.7094], ["O", 0.5427, 0.526, 0.4729], ["O", 0.6194, 0.2034, 0.7522], ["Sm", 0.4608, 0.3214, 0.6028], ["O", 0.6137, 0.4461, 0.7066], ["Al", 0.5748, 0.1077, 0.513], ["O", 0.5121, 0.1233, 0.6239], ["O", 0.2619, 0.9557, 0.5364], ["Sm", 0.6657, 0.423, 0.5147], ["Sm", 0.1642, 0.9372, 0.8647], ["Al", 0.2804, 0.965, 0.759], ["O", 0.6922, 0.7337, 0.6154], ["O", 0.2826, 0.7851, 0.4779], ["O", 0.9261, 0.3399, 0.8861], ["O", 0.8155, 0.2537, 0.5739], ["O", 0.7503, 0.7977, 0.8714], ["O", 0.0514, 0.6915, 0.9657], ["Sm", 0.3376, 0.0054, 0.6112], ["Sm", 0.6622, 0.5958, 0.7655], ["O", 0.5771, 0.2514, 0.9661], ["Sm", 0.699, 0.7987, 0.544], ["O", 0.632, 0.1311, 0.4519], ["O", 0.2967, 0.7663, 0.8851], ["O", 0.9964, 0.0641, 0.8828], ["O", 0.7257, 0.2359, 0.6706], ["Al", 0.0099, 0.3207, 0.6926], ["N", 0.3134, 0.9719, 0.9434], ["N", 0.5309, 0.6883, 0.8323], ["O", 0.0252, 0.6518, 0.7484], ["O", 0.0294, 0.5557, 0.847], ["O", 0.2042, 0.1073, 0.751], ["O", 0.5151, 0.4455, 0.7868], ["O", 0.04, 0.0332, 0.4736], ["O", 0.8945, 0.4303, 0.7029], ["O", 0.9839, 0.6705, 0.656], ["O", 0.8825, 0.8743, 0.9832], ["Al", 0.9116, 0.3693, 0.5972], ["O", 0.1626, 0.6787, 0.5705], ["O", 0.5391, 0.739, 0.7332], ["O", 0.4542, 0.1506, 0.8385], ["N", 0.3909, 0.386, 0.9854], ["O", 0.3873, 0.8149, 0.6344], ["O", 0.2283, 0.627, 0.6539], ["O", 0.2261, 0.4881, 0.9471], ["O", 0.7175, 0.7366, 0.4774], ["Al", 0.9269, 0.4264, 0.8398], ["Sm", 0.0779, 0.8487, 0.5093], ["Sm", 0.1502, 0.5159, 0.5264], ["Al", 0.2511, 0.4793, 0.6785], ["Al", 0.4729, 0.4157, 0.733], ["Sm", 0.8584, 0.937, 0.909], ["O", 0.2841, 0.3904, 0.6336], ["N", 0.5041, 0.7391, 0.9479], ["Al", 0.4596, 0.9917, 0.8291], ["Sm", 0.5167, 0.1278, 0.6972], ["O", 0.0177, 0.8009, 0.8867], ["Sm", 0.091, 0.227, 0.9108], ["Sm", 0.9469, 0.227, 0.5157], ["O", 0.3642, 0.5305, 0.7156], ["O", 0.0174, 0.3502, 0.8013], ["N", 0.6612, 0.966, 0.7017], ["O", 0.826, 0.1537, 0.8015], ["N", 0.7254, 0.0465, 0.9529], ["Al", 0.1987, 0.109, 0.5336], ["N", 0.1303, 0.1261, 0.9804], ["Al", 0.9357, 0.594, 0.7028], ["O", 0.7553, 0.7674, 0.7885], ["O", 0.4716, 0.7866, 0.5442], ["Sm", 0.6057, 0.616, 0.8995]]}, "definitions": "The barrier for holes is the channel's valence edge less the insulator's, and that for electrons is the insulator's conduction edge less the channel's. By our own rule, the glass's valence edge passes over one filled level for every 20 anions, which in oxides usually puts it 0.2 to 0.7 eV under the highest, and with nitrogen can put it further. Its conduction edge passes over up to as many empty levels that are spread over fewer than ten atoms.", "run_times": ["r²SCAN and HSE06 on the channel's crystal in our DFT code (8 atoms): 26 s on 16 vCPUs (Intel Xeon).", "melt, quench and vibrations of the glass with PET-MAD, 6 runs (109 atoms): 2,143 to 3,160 s each on 4 vCPUs (AMD EPYC).", "r²SCAN relaxation of the glass in our DFT code, 6 runs (109 atoms): 194 to 460 s each on 16 vCPUs (AMD EPYC, Intel Xeon).", "levels of the glass in our DFT code, once with HSE06 and twice with dielectric-dependent PBE0, 6 runs (109 atoms): 229 to 489 s each on 16 vCPUs (AMD EPYC, Intel Xeon).", "melt and quench of the insulator on the channel with PET-MAD, 10 runs (225 atoms): 534 to 1,779 s each on 16 vCPUs (AMD EPYC, Intel Xeon).", "r²SCAN relaxation of the stack in our DFT code, 10 runs (225 atoms): 132 to 338 s each on 16 vCPUs (AMD EPYC, Intel Xeon)."]}